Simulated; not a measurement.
{"formula": "PaNbMoO6", "space_group": "P-31c", "property": "magnetic ground state among collinear orders", "method": {"name": "r²SCAN+U (U = 2.7 eV on Mo)", "program": "dft", "known_error": "On oxides and halides with a U in our tests, it told rightly whether a magnet has a net moment or is an antiferromagnet in 158 of 184, missed measured ordered moments by 0.3 μB on average, and gave an order to 10 of 11 that really have none."}, "notes": ["The moments are spins alone, and a site's is that within a sphere whose radius is about 0.4 of its atom's shortest bond. That holds only a third to three quarters of a 4d or 5d ion's spin.", "The values with spin–orbit coupling rest on a further run, with no atom moved and the spins started along c. All the others leave it out.", "Few compounds of Pa have been made, so a missing competing phase is likelier than usual.", "The gap in r²SCAN+U may be too narrow, but a U on Mo or W can also open a gap in a crystal that is really a metal."], "caution": "Some of these results are doubtful; see the notes after them.", "values": {"magnetic_order": "antiferromagnetic", "kind_of_order_is_decided_in_this_method": true, "net_moment_μB_per_formula_unit": 0.0, "site_moments_μB": {"Pa": [0.15, -0.15], "Nb": [0.34, -0.34], "Mo": [1.83, -1.83]}, "with_spin_orbit": {"sizes_of_spin_moments_μB": {"Pa": 0.14, "Nb": 0.34, "Mo": 1.82}}, "without_it_on_the_same_k_points": {"sizes_of_spin_moments_μB": {"Pa": 0.15, "Nb": 0.34, "Mo": 1.83}}, "list_of_orders": [{"order": "parallel spins", "energy_meV_per_magnetic_atom": 0}, {"order": "spins opposed in all of the Mo–Mo pairs at 4.41 Å and none at 5.52 Å", "energy_meV_per_magnetic_atom": 27}, {"order": "the ground state's order (spins opposed in none of the Mo–Mo pairs at 4.41 Å and 2/3 at 5.52 Å)", "energy_meV_per_magnetic_atom": 44}, {"order": "spins opposed in half of the Mo–Mo pairs at 4.41 Å and 2/3 at 5.52 Å", "energy_meV_per_magnetic_atom": 49}]}, "structure": {"cell": {"a": 5.512, "c": 8.844}, "sites": [["Pa", "2c", "1/3", "2/3", 0.25], ["Nb", "2d", "2/3", "1/3", 0.25], ["Mo", "2b", 0, 0, 0], ["O", "12i", 0.0225, 0.3467, 0.6286]], "relaxed_in": "r²SCAN+U (U = 2.7 eV on Mo)", "starting_structure": "a calculated one from the Alexandria database"}, "ground_state": {"method": "r²SCAN+U", "program": "dft", "energy_above_hull_meV_per_atom": 181}, "notes_on_the_results": {"notes": ["By their coarse meshes of k-points, the list's energies can be several meV off.", "The lowest calculated mixture of competing phases rests on the fitted energy of Mo, with which that metal's compounds are usually off by 0.1 eV for each of its atoms, and seldom by over 0.3. Alloys and other metal-rich compounds of Mo are left out in r²SCAN+U, and one of them might lower the mixture.", "Spins are parallel out to 4.42 Å, and opposed in 2/3 of the Mo–Mo pairs at 5.51 Å and in 2/3 at 7.07 Å. The spins form alternating (100) layers, 4.8 Å apart.", "This is the lowest state found from 13 collinear starts. The list's distances and energies, per Mo, are from rougher runs with fewer k-points, on the structure to which parallel spins first relaxed. With the two compared states relaxed and with the full k-points, this state lies 16.9 meV per Mo below parallel spins. The list leaves out further states, from +55 up.", "The starting structure's symmetry leaves electrons in a partly filled degenerate level, which this order's lower symmetry splits. Parallel spins weren't found with the same distortion, so the small difference between the two may hold more than a coupling of the spins.", "In its magnetic order, a distortion strains the crystal by up to 1.0% and shifts atoms by up to 0.06 Å, which is averaged out in the structure that is given. Before that averaging, Mo has 6 O (2 at 2.15, 2 at 2.18 and 2 at 2.19 Å).", "The electrons with a U may settle in several states, and this is the lowest that a search found in this cell.", "The ground state's band edges weren't searched for again with spin–orbit coupling, so its gap with that may be too wide."]}}